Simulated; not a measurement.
{"formula": "RbTlIn2Br4", "space_group": "P2/m", "property": "electric field gradients and quadrupole couplings", "method": {"name": "r²SCAN+rVV10", "program": "dft", "known_error": "In our tests on 74 crystals, 83 quadrupole couplings of various elements lay typically 10% from the measured ones, and within 25% four times in five, though small ones can be far off."}, "notes": ["The gradients are for atoms at rest. Vzz is the tensor's principal value of largest size. A coupling is the size of eQVzz/h, for the isotope's tabulated quadrupole moment Q (Stone, IAEA, INDC(NDS)-0833, 2021). A site's number counts its element's sites in the structure's order.", "Spin–orbit coupling is left out, which can move the gradients at and beside Tl and In. In our tests it moved some heavy elements' by next to nothing, and Bi's in Bi₂Se₃ by over half.", "We haven't compared a gradient at Tl with measurement, so the known error doesn't cover it.", "The remaining notes are on the crystal's structure and ground state.", "Without spin–orbit coupling, the gap in r²SCAN+rVV10 of a halide of Tl or Pb is typically about 10% too narrow.", "With spin–orbit coupling a gap in r²SCAN+rVV10 is usually too narrow, so it needn't be nearer the real one than the gap without."], "caution": "Some of these results are doubtful; see the notes after them.", "structure": {"cell": {"a": 8.121, "b": 4.706, "c": 8.143, "beta": 109.53}, "sites": [["Rb", "1a", 0, 0, 0], ["Tl", "1f", 0, 0.5, 0.5], ["In", "1e", 0.5, 0.5, 0], ["In", "1g", 0.5, 0, 0.5], ["Br", "2m", 0.2538, 0, 0.7492], ["Br", "2n", 0.2561, 0.5, 0.2543]], "relaxed_in": "r²SCAN+rVV10", "starting_structure": "a calculated one from the Alexandria database"}, "values": {"sites": {"Rb": {"Vzz_1e21_V_per_m2": 0.34, "asymmetry": 0.95, "isotope": "87Rb", "quadrupole_coupling_size_MHz": 1.1, "highest_NQR_line_MHz": 0.63}, "Tl": {"Vzz_1e21_V_per_m2": -0.58, "asymmetry": 0.47}, "In1": {"Vzz_1e21_V_per_m2": -0.27, "asymmetry": 0.82, "isotope": "115In", "quadrupole_coupling_size_MHz": 5.05, "highest_NQR_line_MHz": 0.794}, "In2": {"Vzz_1e21_V_per_m2": -0.26, "asymmetry": 0.66, "isotope": "115In", "quadrupole_coupling_size_MHz": 4.77, "highest_NQR_line_MHz": 0.767}, "Br1": {"Vzz_1e21_V_per_m2": -3.73, "asymmetry": 0.02, "Vzz_axis": "along its bonds to In and Rb", "isotope": "79Br", "quadrupole_coupling_size_MHz": 27.9, "highest_NQR_line_MHz": 13.9}, "Br2": {"Vzz_1e21_V_per_m2": 3.78, "asymmetry": 0.05, "Vzz_axis": "along its bonds to In and Tl", "isotope": "79Br", "quadrupole_coupling_size_MHz": 28.2, "highest_NQR_line_MHz": 14.1}}}, "ground_state": {"method": "r²SCAN+rVV10", "program": "dft", "energy_above_hull_meV_per_atom": 62, "magnetic_order": "none"}, "notes_on_the_results": {"notes": ["By Löwdin's projections, Br1's p orbital along the axis of Vzz holds 1.85 electrons, and the two across it 1.79 each on average; Br2's p orbital along the axis of Vzz holds 1.79 electrons, and the two across it 1.85 each on average. These counts move charge from anions to cations, so they compare only between sites with like neighbours, and to about 0.03 electron. In our tests an imbalance of under 0.2 electron followed the gradient poorly.", "Where the asymmetry is near 1, Vzz's sign and axis say little."]}, "run_times": {"this_property": ["r²SCAN+rVV10 single point with electric field gradients (8 atoms, 120 k-points): 18 s on 4 vCPUs (Intel Xeon).", "r²SCAN+rVV10 single point (8 atoms, 120 k-points): 24 s on 4 vCPUs (Intel Xeon).", "Together these used 2.8 vCPU-minutes."]}}